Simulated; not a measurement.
{"formula": "PtCu2Au3", "space_group": "C2/m", "property": "orbital make-up of the electronic states", "method": {"name": "r²SCAN, with Löwdin's projections of the states", "program": "our DFT code", "known_error": "In our tests on 61 crystals, our DFT code and VASP agreed within 0.05 eV on a centre and 1 point on a share nine times in ten, but another choice of orbitals often changes a share by 10 to 60% of itself, and typically moves a centre by 0.1 eV, or by 0.3 for an early metal's d and 0.7 for a metal's p."}, "notes": ["Our DFT code projects the states on free atoms' orbitals, made orthogonal by Löwdin's method, and our own script averages over energy, so counts and shares are approximate.", "A shell's centre is the mean energy of the middle 80% of its filled states, over all its element's atoms, and its marks are the means around their 10% and 90% points. Its count includes its share of the bonds, so a formally empty shell has one too.", "Energies are from the Fermi level, and states are counted down to −12 eV. A shell may have gaps between its marks, so its centre is a mean and needn't be a level. Weight in a distant band can pull a mark far out, and the centre too.", "Densities of states are of both spins, and are converged to about 5%, except beside narrow peaks and in dips. Those at the Fermi level are averaged over about 0.1 eV, so beside a steep edge they take in its tail.", "These states are calculated without spin–orbit coupling, which would split Au 5d and Pt 5d."], "caution": "Some of these results are doubtful; see the notes after them.", "structure": {"cell": {"a": 12.092, "b": 3.982, "c": 8.548, "beta": 117.19}, "sites": [["Pt", "4i", 0.1235, 0, 0.1005], ["Cu", "4i", 0.2221, 0, 0.8911], ["Cu", "4i", 0.4578, 0, 0.114], ["Au", "4i", 0.0313, 0, 0.3511], ["Au", "4i", 0.2963, 0, 0.6372], ["Au", "4i", 0.3711, 0, 0.3553]], "relaxed_in": "r²SCAN", "starting_structure": "a calculated one from the Alexandria database"}, "values": {"filled_shells": {"Pt 5d": {"electrons_per_atom": 9.2, "centre_eV": -2.93, "lower_mark_eV": -5.5, "upper_mark_eV": -0.9}, "Cu 3d": {"electrons_per_atom": 9.8, "centre_eV": -2.44, "lower_mark_eV": -4.2, "upper_mark_eV": -1.3}, "Au 5d": {"electrons_per_atom": 9.7, "centre_eV": -4.45, "lower_mark_eV": -6.4, "upper_mark_eV": -2.2}}, "states_at_the_fermi_level_per_eV_per_atom": 0.3, "mean_states_per_eV_per_atom_in_ranges_from_the_fermi_level": {"−1.5 to 0 eV": 0.88, "−0.3 to 0 eV": 0.3, "0 to 0.3 eV": 0.31, "0 to 1.5 eV": 0.27}, "shares_at_the_fermi_level_percent": {"Pt 5d": 19, "Cu 3d": 15, "Au 5d": 14, "the rest": 51}, "states_at_the_fermi_level_per_eV_per_atom_of_its_element": {"Pt 5d": 0.34, "Cu 3d": 0.13, "Au 5d": 0.085}}, "ground_state": {"method": "r²SCAN", "program": "our DFT code", "energy_above_hull_meV_per_atom": 38, "magnetic_order": "none"}, "notes_on_the_results": {"notes": ["Within 1.5 eV of the Fermi level the density of states, per eV and atom and averaged over about 0.1 eV, is highest (1.79) at the lower end of that range. Within 1.5 eV of the Fermi level it is lowest (0.22) at +1.15 eV.", "The rest of the states lies in shells that aren't named, such as most elements' outer s, or in no orbital, as between the atoms. At the Fermi level it is so large that the named shells are a poor description. Most metals' empty p shells aren't projected on, so their neighbours' counts and shares take in part of that weight.", "The remaining notes are on the crystal's structure and ground state.", "The crystal's relaxation moved far from the starting structure.", "The crystal's relaxation began in space group P-1 with 12 atoms in the primitive cell, and ended within 0.03 Å of the higher symmetry of space group C2/m."]}, "run_times": {"this_property": ["Our DFT code, r²SCAN single point with density of states (12 atoms, 300 k-points, 1,782-point k-mesh for the density of states): 2.7 min on 16 vCPUs (Intel Xeon)."]}}